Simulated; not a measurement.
{"formula": "In2CrZr2Se6", "space_group": "C2/m", "property": "refractive index and optical absorption", "method": {"name": "r²SCAN+rVV10 by independent particles, moved to HSE06's gap, without excitons, local fields, phonons or spin–orbit coupling", "program": "dft", "known_error": "We have no test on magnets, and in our tests on 54 other crystals with direct gaps over 1.2 eV, it missed the refractive index measured below the gap by 3% on average."}, "notes": ["Spin–orbit coupling, which is left out, may change the gap and this spectrum.", "HSE06 can open a false gap in a magnetic chalcogenide, pnictide or intermetallic compound of V, Cr, Fe, Co or Ni that is really a metal, or make a real gap far too wide: in one of our tests three times the measured one.", "The onsets share the error of HSE06's gap. In our tests on 44 magnetic insulators of 3d metals, HSE06 missed the measured gap, mostly an edge of absorption, by 0.7 eV on average, and was usually too wide.", "The remaining notes are on the crystal's structure and ground state.", "r²SCAN+rVV10 can choose the wrong magnetic order, or give one to a crystal that really has none."], "caution": "Some of these results are doubtful; see the notes after them.", "values": {"refractive_index_at_long_wavelengths": 3.9, "electronic_permittivity": 15.2, "refractive_index_at_589_nm": 3.78, "refractive_index_at_589_nm_by_polarisation": {"at 39° from c": 3.7, "at 22° from a": 3.78, "along b": 3.93}, "birefringence_at_long_wavelengths": 0.694, "birefringence_at_589_nm": 0.237, "abbe_number": null, "onset_of_direct_absorption_at_1_per_μm_eV": 0.72, "onset_above_band_gap_eV": 0.31, "onset_of_direct_absorption_at_10_per_μm_eV": 0.86, "direct_absorption_at_589_nm_per_μm": 24, "efficiency_of_an_ideal_solar_cell_0.5_μm_thick_by_direct_absorption_percent": 8.8}, "structure": {"cell": {"a": 6.58, "b": 11.399, "c": 7.898, "beta": 106.07}, "sites": [["In", "4g", 0, 0.1672, 0], ["Cr", "2c", 0, 0, 0.5], ["Zr", "4h", 0, 0.3285, 0.5], ["Se", "4i", 0.2574, 0, 0.305], ["Se", "8j", 0.2413, 0.1648, 0.709]], "relaxed_in": "r²SCAN+rVV10", "starting_structure": "a calculated one from the Alexandria database"}, "ground_state": {"method": "r²SCAN+rVV10", "program": "dft", "energy_above_hull_meV_per_atom": 59, "magnetic_order": "antiferromagnetic", "kind_of_order_is_decided_in_this_method": false}, "notes_on_the_results": {"notes": ["Every transition is moved up by 0.49 eV, which makes the least direct gap 0.70 eV, as in HSE06. The band gap in HSE06 is 0.41 eV, and without phonons nothing is absorbed between the two.", "The transition across r²SCAN+rVV10's least direct gap is forbidden or nearly so: its Kane energy 2|p|²/m is under 0.01 eV. The first transition at that point whose mean Kane energy is 1 eV or more lies 1.22 eV higher.", "Some polarisation reaches 1 per μm at 0.71 eV, and at 0.80 eV all of them do, a spread of 0.09 eV. The first polarisation lies at 25° from a and the last at 36° from c, 85° apart.", "Up to 8 eV, the mean ε₂, smoothed, has peaks of 11 at 1.0 eV and 13 at 3.3 eV.", "Light of 589 nm lies above the direct gap, so the index there is the real part of a complex one, which we haven't tested and which can change fast with the wavelength. The mean index doesn't rise from 656 nm to 486, where it is 3.82 and 3.38, so it has no Abbe number.", "Sunlight (AM1.5G) offers 66.9 mA/cm² above the band gap of 0.41 eV, of which a film 500 nm thick on a mirror, with no reflection at its front, absorbs 59.6 by direct transitions. With only the radiative loss of a perfect absorber with that gap, a film's efficiency would be 8.8%. That is as uncertain as the absorption near the edge.", "The shift exceeds the gap that it corrects, so the strength of the absorption near the edge is uncertain. Where that absorption is strong, the index is uncertain too, even at long wavelengths. In a magnet one shift for all transitions is crude, and those within an ion's own shell, which colour many such crystals, are missing.", "The remaining notes are on the crystal's structure and ground state.", "The magnetic order is undecided, since the lowest states are too close to rank with confidence.", "Calculated moments can open a gap as narrow as this crystal's in one that is really a metal, as r²SCAN's do in TaSe₂, though a real gap may also be wider."]}, "run_times": {"this_property": ["HSE06 single point with band energies, 2 runs (22 atoms, 18 k-points, spin-polarised): 90 s (bands at 9 k-points) and 92 s (bands at 5 k-points) on 32 vCPUs (AMD EPYC).", "PBEsol+U single point, 2 runs (22 atoms, 9 k-points, spin-polarised): 13 to 14 s each on 4 vCPUs (AMD EPYC).", "PBEsol+U search for the lowest filling of the orbitals (22 atoms, 9 k-points, spin-polarised, light settings): 7.0 min on 4 vCPUs (AMD EPYC).", "HSE06 single point with band energies (22 atoms, 18 k-points, bands at 9 k-points, spin-polarised): 15 min on 32 vCPUs (AMD EPYC).", "r²SCAN+rVV10 single point with independent-particle optics, 2 runs (22 atoms, 192 k-points, spin-polarised): 94 s (1 k-point for the optics, 58 empty bands) and 2.1 h (133 empty bands) on 16 vCPUs (AMD EPYC).", "Together these used 44 vCPU-hours."]}}